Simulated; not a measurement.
{"material": "amorphous Ca₇₀Zr₂₀Fe₁₀", "nominal_atomic_percent": {"Ca": 70.0, "Fe": 10.0, "Zr": 20.0}, "how_its_cells_were_made": "The learned potential PET-OMat-S 1.0 cooled 6 melts of about 100 atoms (starting temperature 1700 to 2100 K) at 19 to 23 K/ps, with its pressure corrected to DFT's, to 45% of their starting temperature, and then to 300 K in a few ps. VASP, in r²SCAN at one k-point, with collinear spin from a ferromagnetic start, then relaxed each glass's atoms and volume at 0 K. So fast a quench leaves more disorder than a real glass has, and the composition may really crystallise or unmix.", "caution": "Some of these results are doubtful; see the notes after them.", "cell": "Number 5 of 6. One cell's values scatter about the glass's.", "atoms_in_the_cell": {"Ca": 70, "Fe": 10, "Zr": 20}, "structure": {"method": "A learned potential's quench, relaxed in r²SCAN by VASP.", "cubic_cell_side_angstrom": 15.33, "positions_angstrom": {"Ca": [[14.16, 14.1, 5.4], [13.64, 0.77, 10.37], [11.38, 11.65, 6.24], [15.03, 4.55, 10.54], [4.19, 2.76, 0.88], [5.01, 6.84, 2.29], [12.32, 4.12, 7.72], [12.38, 2.01, 4.19], [8.46, 9.22, 13.33], [0.74, 8.68, 3.79], [1.03, 13.72, 8.23], [9.74, 2.73, 9.97], [1.68, 14.91, 0.58], [12.66, 8.55, 4.09], [2.42, 10.14, 9.24], [6.09, 3.49, 8.64], [5.38, 2.85, 4.53], [8.83, 8.04, 1.81], [10.11, 9.55, 9.93], [15.09, 10.62, 6.57], [4.74, 13.2, 9.67], [7.75, 12.63, 5.03], [15.18, 1.97, 7.24], [1.37, 1.41, 3.91], [10.52, 5.73, 4.6], [10.18, 6.32, 14.28], [1.3, 2.47, 13.25], [0.65, 7.02, 7.71], [4.71, 3.64, 12.37], [8.47, 0.68, 3.72], [2.78, 4.19, 6.93], [6.52, 9.94, 8.07], [11.1, 0.06, 7.27], [3.56, 0.36, 6.6], [14.42, 8.77, 10.88], [12.17, 5.05, 1.49], [12.42, 7.93, 7.56], [9.03, 6.35, 8.05], [10.92, 1.13, 0.9], [7.07, 0.11, 7.35], [7.08, 0.46, 0.16], [13.07, 12.25, 9.79], [14.37, 5.2, 4.77], [2.32, 6.7, 11.91], [6.82, 0.64, 11.2], [8.45, 3.28, 13.5], [4.12, 14.86, 13.45], [1.48, 12.53, 3.08], [2.76, 1.42, 9.97], [11.49, 6.16, 10.92], [8.93, 3.1, 6.22], [9.01, 9.09, 5.35], [13.9, 14.85, 13.96], [4.82, 14.75, 3.13], [6.04, 6.3, 14.43], [4.58, 6.87, 9.01], [8.83, 13.04, 9.6], [15.11, 3.08, 1.05], [6.58, 6.17, 5.49], [7.55, 6.2, 11.2], [3.92, 11.9, 5.81], [5.0, 9.86, 12.0], [12.66, 3.25, 13.31], [3.64, 8.27, 5.67], [7.16, 12.63, 13.62], [1.32, 13.36, 11.79], [10.75, 12.08, 12.79], [2.26, 5.15, 3.32], [10.3, 0.12, 12.67], [8.12, 4.11, 1.99]], "Fe": [[8.47, 10.93, 0.48], [0.9, 7.68, 14.22], [13.08, 10.99, 0.21], [8.07, 10.76, 2.82], [0.26, 5.24, 14.08], [2.16, 7.61, 1.46], [0.97, 12.35, 14.52], [14.67, 12.74, 0.75], [14.29, 9.04, 14.17], [10.73, 10.35, 15.16]], "Zr": [[12.53, 8.56, 0.83], [11.2, 13.8, 3.44], [6.06, 9.66, 0.48], [15.14, 6.83, 1.06], [6.1, 9.81, 3.67], [14.17, 11.45, 13.28], [11.59, 13.07, 0.58], [8.72, 13.22, 1.68], [10.58, 10.83, 2.44], [5.99, 12.19, 1.58], [3.6, 9.94, 2.3], [1.55, 10.1, 12.98], [2.42, 5.53, 15.15], [11.96, 9.06, 13.19], [13.47, 11.65, 2.74], [3.34, 8.61, 14.76], [13.83, 14.7, 2.06], [13.68, 6.59, 13.64], [0.58, 10.08, 0.63], [3.33, 11.66, 15.13]]}}, "density": {"method": "The volume that VASP's r²SCAN gave after the learned potential's quench.", "known_error": "Against 31 measured amorphous metals it was 3% high on average, and its root-mean-square error in a change was 9%.", "g_per_cm3": 2.39}, "notes_on_the_results": {"caution": ["Some or all of this alloy's cells have partly unmixed, into domains about as wide as a cell. So the values can depend on the cell's size, and needn't be a uniform glass's."]}}